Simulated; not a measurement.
{"formula": "C18H48GeSi4", "space_group": "R3", "property": "band gap", "method": {"name": "HSE06, without phonons or spin–orbit coupling, but for the values that name the coupling", "program": "dft", "known_error": "In our tests on crystals of molecules or rare-gas atoms, HSE06's gap was 2 to 4.6 eV narrower than our G₀W₀'s and 3.8 narrower than one measured band gap, though 0.3 above one edge of absorption."}, "notes": ["HSE06's band edges were sought on its k-mesh, at points where the ground state's bands lie at or near their edges, and where its own levels pointed to a narrower gap. So a place that symmetry doesn't fix is usually taken from those bands, and is only rough.", "Coordinates of k are in the reciprocal axes of the conventional cell."], "structure": {"cell": {"a": 14.235, "c": 10.662}, "sites": [["Ge", "3a", 0, 0, -0.0032], ["Si", "3a", 0, 0, 0.2219], ["Si", "9b", 0.1756, 0.1143, 0.908], ["C", "9b", 0.0038, 0.7493, 0.9772], ["C", "9b", 0.0775, 0.2247, 0.247], ["C", "9b", 0.121, 0.4028, 0.5939], ["C", "9b", 0.1372, 0.0224, 0.2763], ["C", "9b", 0.165, 0.0548, 0.4142], ["C", "9b", 0.1629, 0.1326, 0.7354], ["H", "9b", 0.0067, 0.1123, 0.4774], ["H", "9b", 0.0284, 0.2563, 0.8832], ["H", "9b", 0.0565, 0.8718, 0.718], ["H", "9b", 0.0324, 0.6932, 0.5933], ["H", "9b", 0.042, 0.4393, 0.94], ["H", "9b", 0.0358, 0.5746, 0.6342], ["H", "9b", 0.0871, 0.8514, 0.2989], ["H", "9b", 0.0983, 0.2332, 0.1476], ["H", "9b", 0.0788, 0.6819, 0.7431], ["H", "9b", 0.0939, 0.324, 0.5493], ["H", "9b", 0.0969, 0.3883, 0.6925], ["H", "9b", 0.1129, 0.0558, 0.6872], ["H", "9b", 0.1691, 0.1316, 0.4366], ["H", "9b", 0.1531, 0.4226, 0.1038], ["H", "9b", 0.1619, 0.7387, 0.3591], ["H", "9b", 0.1975, 0.0899, 0.2189]], "relaxed_in": "r²SCAN+rVV10", "starting_structure": "a measured one from the Crystallography Open Database"}, "values": {"band_gap_eV": 5.77, "gap_type": "indirect", "valence_top_at": "near k = (1, 0, 0.11)", "conduction_bottom_at": "Γ", "least_direct_gap_eV": 5.85, "least_direct_gap_at": "Γ", "band_gap_with_spin_orbit_eV": 5.74}, "ground_state": {"method": "r²SCAN+rVV10", "program": "dft", "energy_above_hull_meV_per_atom": 61, "band_gap_eV": 4.98, "magnetic_order": "none"}, "notes_on_the_results": {"notes": ["The gap with spin–orbit coupling is HSE06's, less the 0.03 eV that the coupling takes from the gap in r²SCAN on this structure.", "The remaining notes are on the crystal's structure and ground state.", "Its volume ends 8% smaller than in the measured structure from which it began. The calculation leaves out thermal and zero-point expansion."]}, "run_times": {"this_property": ["HSE06 single point with band energies (71 atoms, 3×3×3 k-mesh, bands at 4 k-points): 2.0 min on 16 vCPUs (Intel Xeon).", "r²SCAN single point, 2 runs (71 atoms): 14 s (3×3×3 k-mesh) and 25 s (80 k-points) on 16 vCPUs.", "r²SCAN single point with band energies, 3 runs (71 atoms, 3×3×3 k-mesh): from 15 s (bands at 10 k-points) to 33 s (bands at 40 k-points) on 16 vCPUs (Intel Xeon), summing to 63 s.", "r²SCAN+SOC single point with band energies (71 atoms, 3×3×3 k-mesh, with a search for the band edges over many further k-points): 60 s on 16 vCPUs (AMD EPYC).", "Together these used 76 vCPU-minutes.", "Of these, the runs added for a study of the band edges with spin–orbit coupling (methods run: r²SCAN, r²SCAN+SOC) used 43 vCPU-minutes.", "A calculation may also rest on runs that weren't added for it."]}}